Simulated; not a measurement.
{"film": "amorphous In–Ga oxide (In:Ga = 1:5)", "defect": "one added H", "method": "Plane-wave PAW DFT in VASP 6.6.1, with the potentials In_d, Ga_d_GW, Zn, O and H, at 450 eV, in a periodic amorphous cell of about 72 metal atoms, made self-consistent at the one k-point (¼, ¼, ¼). Each run begins with a rough one in PBEsol, which in a charged cell gives a BRMIX warning, as it starts from neutral atoms. Every run is a single point at a structure that r²SCAN relaxed in our DFT code, in a cell that a learned potential had quenched. A defect's structure is a minimum from a search about one site. It needn't be the lowest there, nor its charge the stable one. The cell has one defect for about 100 O, and a uniform background cancels any charge. Its O are matched to the perfect film's by the least movement, which also names any vacant site, and a distance from the defect is from the nearest of that site and its H. r²SCAN and LAK are meta-GGAs, and HSE06 is a screened hybrid. A quadrupole coupling, as NMR sees it, is C_Q = eQV_zz/h, where V_zz is the largest principal value in size of the electric field gradient at the nucleus, with the atoms at rest and no spin. η is that tensor's asymmetry, from 0 to 1, and near 1 the sign of C_Q means little. Q is 2.85783 for ²H, −25.58 for ¹⁷O, 772 for ¹¹⁵In, 107 for ⁷¹Ga and 122 for ⁶⁷Zn, in mb (Pyykkö, Mol. Phys. 116, 1328, 2018), the last good to 8%. The cores are frozen, so their polarisation is left out. The atoms described are any H, any hydroxyl's O, the nearest metal to any H on metal and, where electrons are trapped, the nearby metal or pair of metals whose spheres gain most s electrons in r²SCAN. Beside an H, those must also match the metals that hold the electrons in our DFT code. If that leaves no O or no metal, the most changed one is added, which is that within 4 Å whose 1s level the defect moves most, up or down. In, Ga and Zn count as bonded to O within 2.65, 2.35 and 2.5 Å, and to H within 2.45, 2.2 and 2.25, and H to O within 1.3.", "film's_making": "The film is modelled by 8 cubic, periodic and stoichiometric cells of 180 atoms, with no surface and no hydrogen of their own. A learned potential cooled each from a melt, at 10 K/ps from 1,900 to 700 K, at no pressure. r²SCAN relaxed the cells to zero pressure, though a cube keeps a shear stress of about 1 GPa, and aged them: it put a vacancy (neutral, and +2) or a proton at each O, or a hydride beside each metal atom, relaxed, undid that and relaxed again, and kept any form that was over 0.04 eV lower with no O–O or metal–metal bond. A wider search can still find lower ones. A sputtered or ALD film isn't made so, and its structure may differ.", "known_errors": "Against PySCF's r²SCAN with all electrons in 11 small molecules, the gradients at In, Ga and Zn were on average 10 to 12% too small with the usual potentials, and 2 to 4% with semicore ones, which free the next s and p shells. With either they were about 4% too small at O, and 3% too large at H. In four cells of amorphous InGaZnO₄, semicore potentials raised In's by 10%, Ga's by 9% and Zn's by 4%. No value here is corrected for that. In five defects' cells with the usual potentials, a cutoff of 600 eV or four k-points moved an element's in r²SCAN by under 1% on average. No larger cell was tried, and no second code has repeated a film.", "lab_check": "Against seven measured couplings of Zn, Ga and O in crystalline oxides and hydroxides, r²SCAN's median miss was 20%, which misses our bar of 15%, LAK's 20% and HSE06's 18%. r²SCAN's were 20 to 26% too small at three Ga, 43% at the one Zn, and up to 17% too large at three O. With semicore potentials, which we tried afterwards, its median miss was 18%. We found none at In or H, or in a film.", "series": "Quadrupole couplings: added H atoms in amorphous In–Ga oxide (In:Ga = 1:5)", "cell": {"name": "cell 4, site 140", "atoms_with_no_defect": "In12 Ga60 O108", "side_Å": 13.06, "film's_density_g/cm³": 5.5}, "charge": "−1", "hydrogen_is": "H on metal", "atoms_within_4_Å_of_the_defect_or_described_below,_by_their_numbers_in_this_cell,_xyz_in_Å": "H 180: 0.00 0.00 0.00; Ga 37: -1.55 -0.36 1.01; In 2: 1.57 -1.14 0.17; O 139: -0.60 -2.05 1.23; O 146: -0.84 0.90 2.27; O 74: 0.53 -2.44 -1.26; O 177: 2.33 0.71 1.52; O 81: -2.85 0.71 0.06; O 130: -1.42 1.09 -2.41; Ga 16: 0.94 1.30 2.59; O 149: 2.86 0.26 -1.04; Ga 66: -1.08 -2.94 -0.40; O 140: -2.68 -1.87 -0.22; Ga 61: 3.00 1.86 -0.03; Ga 48: -3.02 0.58 -1.79; O 175: 1.87 -2.44 1.83; O 155: -2.80 -0.81 2.48", "about_this_form": ["This form came from a search for H on metal, which usually isn't the lowest at this charge: in r²SCAN a hydroxyl beside a metal–metal bond is often lower."], "nuclei": [{"nucleus": "²H of atom 180", "is": "an H on metal", "neighbours_(and_how_many_O_each_metal_has)": "Ga at 1.89 Å (5 O), In at 1.94 Å (6 O); nearest O at 2.46 and 2.59 Å", "C_Q_MHz": {"r²SCAN": 0.037, "LAK": 0.039, "HSE06": 0.04}, "η": {"r²SCAN": 0.42, "LAK": 0.4, "HSE06": 0.41}}, {"nucleus": "¹⁷O of atom 177", "is": "the most changed O within 4 Å", "neighbours_(and_how_many_O_each_metal_has)": "Ga at 1.86 Å (4 O), Ga at 2.00 Å (5 O), Ga at 2.05 Å (5 O), In at 2.42 Å (6 O)", "from_the_defect_Å": 2.88, "in_the_perfect_film": "Ga at 1.80 Å (4 O), Ga at 1.88 Å (5 O), In at 2.18 Å (6 O)", "moved_from_there_Å": 0.86, "in_the_perfect_film_in_r²SCAN": {"C_Q_MHz": 4.81, "η": 0.47}, "C_Q_MHz": {"r²SCAN": 2.78, "LAK": 2.7, "HSE06": 2.83}, "η": {"r²SCAN": 0.64, "LAK": 0.65, "HSE06": 0.61}}, {"nucleus": "⁷¹Ga of atom 37", "is": "the nearest metal to an H on metal", "neighbours": "O at 1.93, 1.93, 1.95, 1.97 and 2.25 Å; H at 1.89 Å; nearest metal Ga at 2.97 Å", "from_the_defect_Å": 1.89, "in_the_perfect_film": "O at 1.83, 1.86, 1.88, 1.89 and 2.28 Å; nearest metal Ga at 3.06 Å", "moved_from_there_Å": 0.31, "in_the_perfect_film_in_r²SCAN": {"C_Q_MHz": -16.2, "η": 0.62}, "C_Q_MHz": {"r²SCAN": -10.5, "LAK": -10.7, "HSE06": -11.1}, "η": {"r²SCAN": 0.17, "LAK": 0.18, "HSE06": 0.12}}], "other_atoms_within_4_Å": {"columns": "the atom (and its neighbours), its distance from the defect in Å, C_Q in MHz in the perfect film in r²SCAN, the same here in r²SCAN, LAK and HSE06, and η here in r²SCAN", "rows": ["In 2 (6 O and 1 H, was 6 O) 1.94 -120 -170 -167 -178 0.95", "O 139 (InGa3, was InGa2) 2.46 3.52 4.56 4.35 4.66 0.43", "O 146 (Ga3) 2.59 5.40 5.61 5.31 5.75 0.12", "O 74 (InGa2) 2.80 5.31 5.67 5.21 5.92 0.44", "O 81 (Ga3) 2.94 6.67 6.85 6.52 7.01 0.27", "O 130 (Ga2) 3.01 5.10 5.08 4.79 5.22 0.66", "Ga 16 (4 O) 3.05 25.0 -19.0 -18.9 -19.8 0.56", "O 149 (InGa2) 3.06 3.62 4.62 4.47 4.68 0.58", "Ga 66 (5 O) 3.16 20.1 15.0 14.8 15.5 0.81", "O 140 (Ga4) 3.28 -3.31 3.26 3.13 3.35 0.97", "Ga 61 (5 O) 3.53 -12.7 13.6 -13.6 -14.3 0.99", "Ga 48 (4 O) 3.56 19.0 20.6 20.6 21.1 0.19", "O 175 (InGa2) 3.58 5.22 5.11 4.68 5.38 0.59", "O 155 (Ga3) 3.82 4.75 4.82 4.60 4.94 0.53"]}, "run_times": ["r²SCAN ground state, with core levels and field gradients, in VASP, 2 runs (180 to 181 atoms): 542 to 686 s each on 16 vCPUs (AMD EPYC, Intel Xeon).", "LAK ground state, with core levels and field gradients, in VASP (181 atoms): 1,244 s on 16 vCPUs (AMD EPYC).", "HSE06 ground state, with core levels and field gradients, in VASP (181 atoms): 2,878 s on 16 vCPUs (AMD EPYC)."]}